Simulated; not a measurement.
{"formula": "SrCoWO6", "space_group": "C2", "property": "magnetocrystalline anisotropy and orbital moments", "method": {"name": "r²SCAN with spin–orbit coupling, by second variation with a local stand-in for r²SCAN's exchange–correlation kernel in the spins' response", "program": "dft", "known_error": "Our tests hardly cover such a crystal, and so don't give its error."}, "notes": ["In the calculated order, spins are opposed in all of the Co–Co pairs at 5.04 Å and in none at 5.07 Å. The real crystal's pattern can be another.", "Orbital moments are means over a site's atoms, within atomic spheres, in second variation, and positive where parallel to the atom's spin.", "The finest k-mesh has 600 points, with 134 empty bands and a smearing of 0.05 eV.", "An element's sites are numbered as they come in the structure.", "The remaining notes are on the crystal's structure and ground state.", "The crystal's structure is within 0.1 Å of space group P312.", "In our tests on oxides, the gap in r²SCAN with a U missed measured ones by 0.5 eV on average, and was about as often too wide as too narrow.", "r²SCAN+U can choose the wrong magnetic order, or give one to a crystal that really has none.", "With a U, an order of the d orbitals can distort a crystal far more than it really does."], "caution": "Some of these results are doubtful; see the notes after them.", "structure": {"cell": {"a": 5.07, "b": 8.701, "c": 5.371, "beta": 90.54}, "sites": [["Sr", "2a", 0, 0, 0], ["Co", "2b", 0, 0.6697, 0.5], ["W", "2b", 0, 0.3324, 0.5], ["O", "4c", 0.114, 0.5036, 0.6977], ["O", "4c", 0.1871, 0.8057, 0.6977], ["O", "4c", 0.1957, 0.1925, 0.7009]], "relaxed_in": "r²SCAN+U (U = 2.3 eV on Co and 3 eV on W)", "starting_structure": "a calculated one from the Alexandria database"}, "values": {"anisotropy_constant_MJ_per_m3": 0.25, "anisotropy_energy_meV_per_magnetic_atom": 0.18, "easy_axis": "[−0.82 0 1]", "hard_axis": "b", "direction_is_clear_of_the_known_error": null, "orbital_moments_μB": {"spins along [−0.82 0 1]": {"Co": 0.011, "O2": 0.003}, "spins along [1 0 0.73]": {"Co": 0.028, "O2": 0.0}}}, "ground_state": {"method": "r²SCAN+U", "program": "dft", "energy_above_hull_meV_per_atom": 130, "magnetic_order": "antiferromagnetic"}, "notes_on_the_results": {"notes": ["These values may be far off, even in sign, since it is an insulator whose Co has 3 of one spin's d orbitals, and 2 of the other's, over 80% full.", "Spin–orbit coupling is added to the collinear state by second variation. In r²SCAN the spin moments within atomic spheres are Co ±0.81, O2 ±0.05 μB. This calculation leaves out the U, so its moments and gap differ from the ground state's. Without spin–orbit coupling, and on a rough k-mesh, the gap is about 0.9 eV.", "The easiest direction comes out as [−0.82 0 1]. Spins along [1 0 0.73] cost 0.182 meV per magnetic atom more, and along b, the hardest, 0.274. The barrier between the first two is K = 0.246 MJ/m³. In our tests on insulators semilocal functionals have missed by as much as this K, so which direction is easiest is in some doubt.", "In meV per magnetic atom, the energy along [1 0 0.73] less that along [−0.82 0 1] is made of +0.184 from spin–orbit coupling in second variation and −0.002 from the dipolar fields of every atom's moment, an anion's too (without a sample's shape). Half the change in each element's spin–orbit energy is Sr +0.001, Co +0.216, W −0.024, O −0.011. That splits what two elements cause together equally between them, and would add up to the first part if second order were exact.", "The DFT code's own check of how the spins respond is poor here, so second variation may be far off a self-consistent result.", "The anisotropy is for 0 K, and includes the dipolar energy. We haven't tested the orbital moments against measurements. The anisotropy belongs to the distorted crystal, and can be quite different in space group P312, with which the relaxation began.", "The remaining notes are on the crystal's structure and ground state.", "The crystal's relaxation began in space group P312 with 9 atoms in the primitive cell, and didn't keep that symmetry."]}, "run_times": {"this_property": ["r²SCAN single point with force-theorem magnetic anisotropy, 3 runs (18 atoms, spin-polarised): from 39 s (36 k-points) to 4.1 min (75 k-points, 600-point k-mesh for the non-self-consistent bands) on 16 vCPUs (AMD EPYC), summing to 5.8 min.", "pymatgen, Ewald sums of magnetic dipoles: 1 s on 4 vCPUs (AMD EPYC).", "Together these used 93 vCPU-minutes."]}}